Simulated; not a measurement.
{"formula": "LiVO2(TeO3)", "space_group": "P2_12_12_1", "property": "band gap under pressure", "method": {"name": "r²SCAN, from cells of slightly less and more volume with the shape and atoms relaxed, at 0 K", "program": "dft", "known_error": "In our tests of r²SCAN on nine mostly stiff crystals without moments, the gap's dE/d ln V was on average 1.0 eV from the measured one and its dE/dP 7 meV per GPa, though a soft crystal's error per GPa can be many times that."}, "notes": ["The slopes leave out spin–orbit coupling, which can change them.", "The remaining notes are on the crystal's structure and ground state.", "In a chromate or an alkali metal's vanadate, the gap in r²SCAN can be too wide, as four were by 15 to 23% in our tests."], "caution": "The crystal's structure or ground state is in some doubt; see the notes after the results.", "structure": {"cell": {"a": 5.132, "b": 8.331, "c": 9.577}, "sites": [["Li", "4a", 0.037, 0.1195, 0.0262], ["V", "4a", 0.0419, 0.4767, 0.1482], ["Te", "4a", 0.037, 0.1845, 0.6466], ["O", "4a", 0.1589, 0.508, 0.3094], ["O", "4a", 0.1647, 0.0238, 0.5312], ["O", "4a", 0.1843, 0.6758, 0.0811], ["O", "4a", 0.2156, 0.1006, 0.8077], ["O", "4a", 0.2124, 0.3244, 0.0897]], "relaxed_in": "r²SCAN", "starting_structure": "a calculated one from the Materials Project"}, "values": {"gap_slope_with_pressure_meV_per_GPa": -105, "gap_slope_with_log_volume_eV": 4.08, "least_direct_gap_slope_with_log_volume_eV": 3.36, "hydrostatic_bulk_modulus_GPa": 38.8}, "ground_state": {"method": "r²SCAN", "program": "dft", "energy_above_hull_meV_per_atom": 0, "band_gap_eV": 2.98, "band_gap_with_spin_orbit_eV": 2.97, "magnetic_order": "none"}, "notes_on_the_results": {"notes": ["With 2% less and more volume (steps of 0.02 in ln V), and the shape and atoms relaxed, the pressure changes by +0.81 and −0.74 GPa, which is a bulk modulus of 38.8 GPa. Each 1% of volume changes a by 0.46%, b by 0.31% and c by 0.22%.", "The r²SCAN gap changes by −86 meV when squeezed and by +77 meV when stretched, so dE/d ln V is 4.08 eV and dE/dP is −105.1 meV per GPa.", "The least direct gap changes by −70 meV when squeezed and by +64 meV when stretched, so its dE/d ln V is 3.36 eV and its dE/dP is −86.5 meV per GPa.", "The remaining notes are on the crystal's structure and ground state.", "Learned potentials relaxed some other structures of this formula and put them higher, and DFT didn't calculate them, so one may still be lower."]}, "run_times": {"this_property": ["r²SCAN relaxation in a fixed cell, 6 runs (32 atoms, 108 k-points): from 71 s (4 steps) to 3.1 min (8 steps) on 16 vCPUs, summing to 11 min.", "r²SCAN single point with band energies, 3 runs (32 atoms, 24 k-points, bands at 54 k-points): 22 to 31 s each on 16 vCPUs, summing to 75 s.", "Together these used 3.3 vCPU-hours."]}}